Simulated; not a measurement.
{"formula": "Hf2PtCu3", "space_group": "P4mm", "property": "relaxed structure and formation energy", "method": {"name": "r²SCAN", "program": "dft", "known_error": "On alloys and other crystals with few anions or none in our tests, it missed measured formation enthalpies by 0.05 eV per atom and volumes by 1.5% on average. Its competing phases and elements may have used any of our builds. Put on one zero, their energies agreed within 0.13 meV per atom in nine of ten, but about one magnetic run in fifty ended in another state."}, "notes": ["A learned potential took the relaxation's first steps, and DFT finished it. No distortion of lower symmetry was looked for, except any that an order of spins or orbitals brings, so the crystal may be unstable against one.", "The values with spin–orbit coupling rest on a further run, with no atom moved and the spins started along c. All the others leave it out.", "The hull is built from a list of measured and predicted phases of these elements, in the same method. Most of those were relaxed by a learned potential and then loosely by DFT, which in a few left the potential's cell as it was.", "In our tests the cohesive energies of 22 transition metals missed by 0.4 eV per atom on average, and a compound carries its elements' errors in proportion.", "The states at the Fermi level are averaged over about 0.1 eV.", "A label such as Hf1 counts that element's sites, in the structure's order.", "The formation energy is relative to hcp Hf, fcc Pt and fcc Cu.", "Our list of phases has no other structure of this formula, so none was compared."], "caution": "Some of these results are doubtful; see the notes after them.", "values": {"formation_energy_eV_per_atom": -0.453, "energy_above_hull_meV_per_atom": 68, "cohesive_energy_eV_per_atom": 5.47, "band_gap_eV": 0.0, "states_at_fermi_level_per_eV_per_atom": 0.31, "unenhanced_sommerfeld_coefficient_mJ_per_K2_per_mol_of_atoms": 0.73, "density_g_per_cm3": 13.24, "volume_Å3_per_atom": 15.53, "magnetic_order": "ferromagnetic", "kind_of_order_is_decided_in_this_method": false, "net_moment_μB_per_formula_unit": 0.22, "formation_energy_with_spin_orbit_eV_per_atom": -0.451, "band_gap_with_spin_orbit_eV": 0.0, "states_at_fermi_level_with_spin_orbit_per_eV_per_atom": 0.32, "dimensions_of_bonding": 3, "is_polar": true, "nearest_neighbours_Å": {"Hf–Cu": 2.65, "Cu–Cu": 2.67, "Hf–Pt": 2.74}, "neighbours": {"Hf1": "9 Cu (1 at 2.65, 4 at 2.74 and 4 at 2.77 Å), 1 Pt at 2.79 Å and 4 Hf at 3.36 Å", "Hf2": "6 Cu (1 at 2.69 and 5 at 2.79 Å), 4 Pt at 2.74 Å and 4 Hf at 3.36 Å", "Pt": "5 Hf (4 at 2.74 and 1 at 2.79 Å) and 5 Cu (4 at 2.76 and 1 at 2.84 Å)", "Cu1": "5 Hf (1 at 2.65 and 4 at 2.79 Å), 4 Cu at 2.67 Å and 1 Pt at 2.84 Å", "Cu2": "5 Cu (4 at 2.67 and 1 at 2.79 Å) and 5 Hf (1 at 2.69 and 4 at 2.77 Å)", "Cu3": "5 Hf (4 at 2.74 and 1 at 2.79 Å), 4 Pt at 2.76 Å and 1 Cu at 2.79 Å"}, "shortest_distances_of_other_pairs_Å": {"Pt–Pt": 3.36}, "lowest_mixture_of_other_formulas": [{"formula": "Hf2Cu7", "space_group": "C2/m", "share_of_atoms": 0.569, "formation_energy_eV_per_atom": -0.168, "structure_is_by_analogy": true}, {"formula": "HfPt", "space_group": "Cmcm", "share_of_atoms": 0.333, "formation_energy_eV_per_atom": -1.221, "structure_is_from": "the Materials Project"}, {"formula": "Hf7Cu10", "space_group": "Cmce", "share_of_atoms": 0.098, "formation_energy_eV_per_atom": -0.19, "structure_is_from": "the Materials Project"}], "energy_above_that_mixture_meV_per_atom": 68}, "structure": {"cell": {"a": 3.355, "c": 8.276}, "sites": [["Hf", "1a", 0, 0, 0], ["Hf", "1b", 0.5, 0.5, 0.4976], ["Pt", "1a", 0, 0, 0.6634], ["Cu", "1a", 0, 0, 0.3198], ["Cu", "1b", 0.5, 0.5, 0.172], ["Cu", "1b", 0.5, 0.5, 0.835]], "relaxed_in": "r²SCAN", "before_relaxation": {"source": "a calculated one from the Open Quantum Materials Database", "space_group": "P4mm", "cell": {"a": 3.38, "c": 8.287}, "sites": [["Hf", "1a", 0, 0, 0], ["Hf", "1b", 0.5, 0.5, 0.4983], ["Pt", "1a", 0, 0, 0.6631], ["Cu", "1a", 0, 0, 0.3207], ["Cu", "1b", 0.5, 0.5, 0.1698], ["Cu", "1b", 0.5, 0.5, 0.8351]]}}, "notes_on_the_results": {"notes": ["The magnetic order is undecided, since a rougher run with opposed spins, which are slight within the atomic spheres, ended near or below parallel spins and wasn't followed up. DFT often gives a metal weak moments that the real one lacks, so this one's may not be real."]}, "run_times": {"relaxation_and_ground_state": ["The learned potential PET-MAD, first guess at the structure, which DFT may not use (6 atoms): 11 s on 4 vCPUs (AMD EPYC).", "r²SCAN single point, 13 runs: from 12 s (6 atoms, 512 k-points, light settings) to 1.7 min (12 atoms, 256 k-points, spin-polarised, light settings) on 4 vCPUs (AMD EPYC), summing to 7.7 min.", "r²SCAN single point, 2 runs (12 atoms, spin-polarised): 25 s (486 k-points) and 34 s (256 k-points, light settings) on 16 vCPUs (AMD EPYC).", "r²SCAN relaxation (6 atoms, 384 k-points, 5 steps): 26 s on 4 vCPUs (AMD EPYC).", "r²SCAN relaxation, 3 runs (spin-polarised, 5 steps): from 23 s (6 atoms, 968 k-points) to 61 s (12 atoms, 486 k-points) on 16 vCPUs (AMD EPYC), summing to 1.9 min.", "r²SCAN single point with band energies (6 atoms, 972 k-points, bands at 234 k-points, spin-polarised): 25 s on 16 vCPUs (AMD EPYC).", "r²SCAN single point with density of states (6 atoms, 216 k-points, 1,728-point k-mesh for the density of states, spin-polarised): 29 s on 4 vCPUs (AMD EPYC).", "r²SCAN+SOC single point with density of states (6 atoms, 216 k-points, 1,728-point k-mesh for the density of states): 27 s on 16 vCPUs (AMD EPYC).", "Together these used 94 vCPU-minutes."]}}